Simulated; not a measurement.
{"formula": "Zr2Fe2Al", "space_group": "Cmmm", "property": "plasma frequency and Fermi velocity", "method": {"name": "r²SCAN", "program": "The DFT code and BoltzTraP2 26.3.1", "known_error": "In our tests on 28 metals, its plasma frequencies missed the measured ones by 13% in the median and were mostly too high, most of all in the magnets Fe and FeSn, at 1.7 and 2.6 times the measured."}, "notes": ["BoltzTraP2 interpolated the bands from 402 irreducible k-points. The sums over the Fermi surface are at 300 K, without spin–orbit coupling. The plasma frequency is Drude's, unscreened. All electrons are taken to have one mean free path λ, which isn't calculated. Correlations that make electrons heavier are left out.", "These are the figures of the magnetic order that is given, and can change much with that order.", "The remaining notes are on the crystal's structure and ground state.", "r²SCAN puts the magnetic metals Cr, Fe and Co too low in energy beside many of their compounds, so one that has been made can seem unstable, most of all where that element is among its competing phases.", "r²SCAN can give a metal moments that are too large, or that the real one lacks, and can choose the wrong order."], "values": {"plasma_frequency_eV": 3.92, "rms_fermi_velocity_1e5_m_per_s": 4.35, "resistivity_times_mean_free_path_1e-16_ohm_m2": 14.9, "lowest_plasma_frequency_eV": 2.69, "highest_plasma_frequency_eV": 4.75, "resistivity_times_mean_free_path_along_best_axis_1e-16_ohm_m2": 10.1, "resistivity_times_mean_free_path_along_worst_axis_1e-16_ohm_m2": 28.3, "spin_polarisation_of_current_percent": 26}, "structure": {"cell": {"a": 3.616, "b": 13.663, "c": 3.463}, "sites": [["Zr", "4i", 0, 0.1269, 0], ["Fe", "4j", 0, 0.3041, 0.5], ["Al", "2c", 0.5, 0, 0.5]], "relaxed_in": "r²SCAN", "starting_structure": "a guess, made by putting other elements into a structure that a learned potential had relaxed, and scaling its cell"}, "ground_state": {"method": "r²SCAN", "program": "dft", "energy_above_hull_meV_per_atom": 169, "magnetic_order": "ferromagnetic"}, "notes_on_the_results": {"notes": ["The plasma frequency is 4.75 eV along a, 4.04 along c and 2.69 along b, with a root mean square of 3.92.", "The resistivity times λ is 10.1 × 10⁻¹⁶ Ω m² along a, 14.8 along c and 28.3 along b, with a harmonic mean of 14.9.", "The mean plasma frequency is 3.12 eV for the majority spin and 2.38 eV for the minority spin, which add in squares. In these sums the two spins have 0.24 and 0.29 states per eV and atom, with root-mean-square velocities of 5.13 and 3.58 × 10⁵ m/s. With one relaxation time, the current's spin polarisation is 26%, in favour of the majority spin."]}, "run_times": {"this_property": ["r²SCAN single point with band energies, 3 runs (5 atoms, 1,024 k-points, spin-polarised): from 14 s (bands at 162 k-points) to 33 s (bands at 320 k-points) on 16 vCPUs (Intel Xeon), summing to 73 s.", "BoltzTraP2, band interpolation and Boltzmann transport, 2 runs (5 atoms, 10 bands): 9 s (162 irreducible k-points) and 9 s (402 irreducible k-points) on 4 vCPUs (AMD EPYC).", "Together these used 21 vCPU-minutes."]}}